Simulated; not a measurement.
{"series": "The residual resistivity of ZrN (rock salt) with Si on sites of Zr", "what_changes": "their number", "about": "These values are gathered from the members' own records, and the series may have further members that aren't given here. A pair of members is compared in the methods that have both. The methods disagree on it if two put it in opposite orders, each by more than any stated margin, and it's otherwise too close to tell if one is within that margin. Signs are counted likewise. A percentage is null where the mean size is within the margin. Agreement between methods doesn't show that they're right.", "quantities": [{"quantity": "the residual resistivity, in µΩ·cm", "methods_and_checks": ["The Kubo–Greenwood formula on plane-wave DFT in VASP, with our own extrapolation from an added scattering rate η to none, in three random supercells of about 200 sites, with their atoms at rest after relaxations by a learned potential and then PBEsol. The cells' scatter leaves a value unsure by several per cent or more, in all the methods alike, so close members' order is unsure. We didn't calculate whether a crystal would hold so much disorder. We compared about 680 of our results with about 3 defects for each 100 sites, in PBEsol, with the dilute limit by another method and program, which they needn't match exactly. In hosts with ample carriers, about 530 defects with no spin gave a median of 0.99 times that limit, with four fifths between 0.78 and 1.22 times, and all between 0.3 and 2.5. Another 70 weak scatterers, whose limit is under 5 µΩ·cm, gave 0.8 to 2.3 times, and 34 that were run with spin 0.2 to 1.9. In semimetals and other hosts with few carriers, 46 gave 0.1 to 3.3 times. That leaves out the cases that we call unresolved and ten whose guests lay in another place, and no larger amount was compared. The functionals share these errors, so their spread is no bound on them. This method narrowly passed its lab check on crystals. r²SCAN (or PBEsol, for three with moments) was off by a factor of 1.32 on average, where our limit for passing is 1.35, against the measured residual resistivities of 21 crystals with 2 to 26% of vacancies or solutes. It gave 0.6 to 1.3 times the measured value, but 3.5 times for one nitride whose perfect crystal is unstable. It put in the right order all ten pairs that differ only in amount, and whose measured values differ by over 20%. None had interstitials or exchanged atoms, and none was of NiAl, TiN, Ru, Mo, Rh or Ir."], "members": [{"member": "2.9 for each 100 of all its sites, which is 6% of its Zr sites", "r²SCAN": 31.7, "PBEsol": 30.1, "LDA": 30.1}, {"member": "5.8 for each 100 of all its sites, which is 12% of its Zr sites", "r²SCAN": 70.2, "PBEsol": 67.4, "LDA": 67.2}, {"member": "12.0 for each 100 of all its sites, which is 24% of its Zr sites", "note": "In the relaxation up to 12% of a cell's atoms on sites moved by over 0.6 Å, so the lattice has partly rebuilt itself, and the name says only how it began.", "r²SCAN": 173.0, "PBEsol": 162.0, "LDA": 161.0}], "agreement": {"margin": 2.0, "all methods": {"on_each_member's_sign": {"agree": 3, "disagree": 0}, "on_each_pair's_order": {"agree": 3, "disagree": 0}}, "PBEsol against r²SCAN": {"on_each_member's_sign": {"agree": 3, "disagree": 0}, "on_each_pair's_order": {"agree": 3, "disagree": 0}, "mean_difference": -5.13, "mean_absolute_difference_as_percent_of_the_mean_size": 5.6, "mean_absolute_difference_in_changes_between_members_as_percent_of_their_mean_size": 6.7}, "LDA against r²SCAN": {"on_each_member's_sign": {"agree": 3, "disagree": 0}, "on_each_pair's_order": {"agree": 3, "disagree": 0}, "mean_difference": -5.53, "mean_absolute_difference_as_percent_of_the_mean_size": 6.0, "mean_absolute_difference_in_changes_between_members_as_percent_of_their_mean_size": 7.4}}}]}